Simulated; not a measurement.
{"formula": "LaRh6Si4", "space_group": "P-6m2", "property": "relaxed structure and formation energy", "method": {"name": "r²SCAN", "program": "dft", "known_error": "On alloys and other crystals with few anions or none in our tests, it missed measured formation enthalpies by 0.05 eV per atom and volumes by 1.5% on average. Its competing phases and elements may have used any of our builds. Put on one zero, their energies agreed within 0.13 meV per atom in nine of ten, but about one magnetic run in fifty ended in another state."}, "notes": ["A learned potential took the relaxation's first steps, and DFT finished it. No distortion of lower symmetry was looked for, except any that an order of spins or orbitals brings, so the crystal may be unstable against one.", "The hull is built from a list of measured and predicted phases of these elements, in the same method. Most of those were relaxed by a learned potential and then loosely by DFT, which in a few left the potential's cell as it was.", "In our tests the cohesive energies of 22 transition metals missed by 0.4 eV per atom on average, and a compound carries its elements' errors in proportion.", "The states at the Fermi level are averaged over about 0.1 eV.", "A label such as Rh1 counts that element's sites, in the structure's order.", "The formation energy is relative to double hcp La, fcc Rh and diamond Si.", "Our list of phases has no other structure of this formula, so none was compared."], "structure": {"cell": {"a": 7.009, "c": 3.815}, "sites": [["La", "1a", 0, 0, 0], ["Rh", "3j", 0.5326, 0.4674, 0], ["Rh", "3k", 0.2008, 0.7992, 0.5], ["Si", "1c", "1/3", "2/3", 0], ["Si", "3k", 0.796, 0.204, 0.5]], "relaxed_in": "r²SCAN", "before_relaxation": {"source": "a calculated one from the Open Quantum Materials Database", "space_group": "P-6m2", "cell": {"a": 7.072, "c": 3.836}, "sites": [["La", "1a", 0, 0, 0], ["Rh", "3j", 0.5328, 0.4672, 0], ["Rh", "3k", 0.2005, 0.7995, 0.5], ["Si", "1c", "1/3", "2/3", 0], ["Si", "3k", 0.7973, 0.2027, 0.5]]}}, "values": {"formation_energy_eV_per_atom": -1.026, "energy_above_hull_meV_per_atom": 0, "cohesive_energy_eV_per_atom": 6.05, "band_gap_eV": 0.0, "states_at_fermi_level_per_eV_per_atom": 0.31, "unenhanced_sommerfeld_coefficient_mJ_per_K2_per_mol_of_atoms": 0.74, "density_g_per_cm3": 8.89, "volume_Å3_per_atom": 14.76, "magnetic_order": "none", "dimensions_of_bonding": 3, "is_polar": false, "nearest_neighbours_Å": {"Rh–Si": 2.42, "La–Rh": 3.1}, "neighbours": {"La": "12 Rh (6 at 3.10 and 6 at 3.53 Å), 6 Si at 3.13 Å and 2 La at 3.81 Å", "Rh1": "5 Si (1 at 2.42 and 4 at 2.49 Å), 6 Rh (2 at 2.82 and 4 at 2.86 Å) and 2 La at 3.53 Å", "Rh2": "4 Si (2 at 2.46 and 2 at 2.50 Å), 6 Rh (2 at 2.79 and 4 at 2.86 Å) and 2 La at 3.10 Å", "Si1": "9 Rh (3 at 2.42 and 6 at 2.50 Å) [tricapped trigonal prism]", "Si2": "6 Rh (2 at 2.46 and 4 at 2.49 Å), 2 Si at 2.72 Å and 2 La at 3.13 Å"}, "lowest_mixture_of_other_formulas": [{"formula": "LaRh3Si2", "space_group": "Imma", "share_of_atoms": 0.545, "formation_energy_eV_per_atom": -1.118, "structure_is_from": "the Materials Project"}, {"formula": "Rh3Si2", "space_group": "P-3m1", "share_of_atoms": 0.455, "formation_energy_eV_per_atom": -0.858, "structure_is_from": "the Materials Project"}], "energy_above_that_mixture_meV_per_atom": -25}, "notes_on_the_results": {"notes": ["The relaxed crystal is itself among the listed phases, one built by analogy with a form of LaRh₆Ge₄.", "No lower state came from starting with parallel spins."]}, "run_times": {"relaxation_and_ground_state": ["The learned potential PET-MAD, first guess at the structure, which DFT may not use (11 atoms): 17 s on 4 vCPUs (AMD EPYC).", "r²SCAN single point, 5 runs (11 atoms): from 10 s (225 k-points, light settings) to 21 s (637 k-points) on 4 vCPUs (AMD EPYC), summing to 84 s.", "r²SCAN relaxation (11 atoms, 270 k-points, 5 steps): 25 s on 4 vCPUs (AMD EPYC).", "r²SCAN single point with band energies (11 atoms, 360 k-points, bands at 144 k-points): 13 s on 16 vCPUs (AMD EPYC).", "Together these used 12 vCPU-minutes."]}}